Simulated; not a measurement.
{"formula": "Y(HCO2)3", "space_group": "R3m", "property": "lattice thermal conductivity", "of": {"temperature_K": 300}, "method": {"name": "the phonons' Boltzmann equation with three-phonon, four-phonon and isotope scattering, and wave-like tunnelling between branches, on forces from r²SCAN", "program": "The DFT code, phono3py 4.13 and FourPhonon 1.3, with our own scripts for the force constants", "known_error": "In our tests near 300 K, some in PBEsol, crystals that were too anharmonic for this method or had imaginary modes came out at 0.3 to 4 times the measured value."}, "notes": ["The crystal is taken as perfectly ordered, and any mixing of its elements on one kind of site, as in a solid solution, would usually lower the conductivity, and greatly if their masses differ widely.", "An element's sites are numbered in the order in which the structure lists them.", "Wavevectors q are in the reciprocal axes of the conventional cell. After ≡ comes the shortest equivalent one.", "The remaining notes are on the crystal's structure and ground state.", "The gap in r²SCAN is typically 20 to 30% too narrow, by our tests."], "caution": "Some of these results are doubtful; see the notes after them.", "values": {"conductivity_W_per_m_K": null}, "structure": {"cell": {"a": 10.361, "c": 3.963}, "sites": [["Y", "3a", 0, 0, 0], ["H", "9b", 0.1612, 0.8388, 0.4754], ["C", "9b", 0.1796, 0.8204, 0.2119], ["O", "9b", 0.1315, 0.8685, 0.9831], ["O", "9b", 0.2492, 0.7508, 0.1608]], "relaxed_in": "r²SCAN", "starting_structure": "a calculated one from the Materials Project"}, "ground_state": {"method": "r²SCAN", "program": "dft", "energy_above_hull_meV_per_atom": 129, "magnetic_order": "none"}, "notes_on_the_results": {"notes": ["The conductivity isn't settled, since the calculation gives its phonons a mean width of 32.4% of their frequencies, counting none as over 100%, which is too wide for the method, whose limit is 8%. That width may be the method's error, since the crystal has stiff bonds, with phonons up to 3066 cm⁻¹, and where such bonds swing, as in a molecular ion, this method can overstate four-phonon scattering. Without four-phonon scattering, whose calculated rates are unsure once they are so high, the mean width would be 1.9%. The fitted force constants give no imaginary phonon.", "The solution itself came to 1.85 W/(m K), as a mean over directions. That and the figures below may be far off, and count as no values. In our tests, crystals that were too anharmonic mostly came out at 0.4 to 0.9 times their measured conductivities, but CuI at 4 times. The force constants were fitted to the forces in 108 randomly displaced supercells, with Born charges found by perturbation theory with r²SCAN.", "By direction, the solution came to 1.63 W/(m K) in the plane of a and b, and 2.29 along c.", "The heat capacity is 2.34 MJ/(m³ K). In displacements as large as classical thermal motion's, the cubic forces are 14% of the harmonic ones. The strongest bonds set that figure, which says little of a loosely held atom. Over all the modes, most of which carry little heat, the phonons' widths are on average 32.4% of their frequencies, and would be 1.9% without four-phonon scattering. Four-phonon collisions make 38% of the scattering of those that carry the heat.", "Half of the heat is carried by phonons below 53 cm⁻¹, and nine tenths below 119, in a spectrum that reaches 3066 and whose widest gap runs from 1694 to 3062. Half is carried by free paths of over 16 nm, in modes that hold 0.38% of the heat capacity. Half is carried by phonons that are faster than 3.5 km/s, and half by those that live longer than 3.7 ps. These medians follow whichever modes still carry the heat, so more scattering can raise them.", "By frequency, 22% of the heat is carried below 40 cm⁻¹, and from there, in steps of 20 cm⁻¹, the shares are 32, 21, 10, 6, 2, 2 and 1%, with 5% above 180. By branch, counted from the lowest at each wavevector, the first 6 carry 28, 35, 27, 2, 2 and 1%, and the other 33 together 5%.", "These are the 8 modes with the largest shares of the heat on this mesh of 825 wavevectors, each with its number of equivalent wavevectors, its frequency, speed and lifetime, and their joint share: branch 2 at q = (1/5, 0, 0), ×6, 26 cm⁻¹, 3.5 km/s, 20 ps, 8.7%; branch 3 at q = (1/5, 0, 0), ×6, 52 cm⁻¹, 6.5 km/s, 5.1 ps, 7.5%; branch 1 at q = (1/5, 0, 0), ×6, 25 cm⁻¹, 3.5 km/s, 13 ps, 5.7%; branch 3 at q = (0, 1/5, 1/11), ×6, 72 cm⁻¹, 6.2 km/s, 3.7 ps, 4.6%; branch 3 at q = (0, 0, 1/11), ×2, 52 cm⁻¹, 6.5 km/s, 6.0 ps, 3.4%; branch 3 at q = (1/5, 0, 1/11), ×6, 68 cm⁻¹, 5.9 km/s, 3.1 ps, 3.4%; branch 1 at q = (1/5, 0, 1/11), ×6, 40 cm⁻¹, 3.8 km/s, 6.2 ps, 2.8%; branch 1 at q = (0, 1/5, 1/11), ×6, 30 cm⁻¹, 2.9 km/s, 10 ps, 2.7%. The modes nearest Γ also stand for the longer waves that the mesh misses, so their shares, and those of the lowest frequencies, depend on the mesh. The four-phonon rates are sampled at random, so the lifetime and share of a mode that is scattered mostly that way can be far off.", "It would be 87% higher without four-phonon scattering, 1% higher with one isotope of each element, and the same by relaxation times. The rise without four-phonon scattering is more than those collisions' share suggests, partly since it rests on modes with little other scattering, which are sampled coarsely. Tunnelling between modes gives 35% of it, or 0.64 W/(m K), which is left out of the shares of the heat above. Our own correction for the longest sound waves, which phono3py's mesh samples poorly, gives 13% of the conductivity. In grains of 100 nm, whose walls scatter every phonon, it is 1.61 W/(m K), or 87% as much. That includes 0.64 W/(m K) of tunnelling, which was calculated again with the walls' scattering added to the modes' widths. Of the heat in those grains, tunnelling aside, half is carried below 64 cm⁻¹ and nine tenths below 142, and the lowest three branches carry 88%. With tunnelling, the conductivity within such a grain is 1.39 W/(m K) along a, 1.39 along b and 2.05 along c. Tunnelling isn't calculated again for the mean values without four-phonon scattering and with one isotope of each element, but is held at 0.64 W/(m K).", "By the fitted force constants, the lowest optical mode at Γ is 145 cm⁻¹, moving the atoms mostly perpendicular to c, with 92% of its kinetic energy on O (74% on O1 and 19% on O2); and the lowest mode of the waves that double the cell, at q = (0, 1/2, 1) ≡ (1/2, 1/2, 0), is 79 cm⁻¹, with 62% of its kinetic energy on Y and 30% on O (16% on O2 and 15% on O1). A mode can be low because its atoms are heavy, so these shares needn't show which atom is held most loosely.", "At 300 K its phonons are strongly damped. Heat then also shifts their frequencies, which is left out, and can change the value by a third or more. The widths and the four-phonon share may be too high, and the conductivity too low, since the crystal has stiff bonds, with phonons up to 3066 cm⁻¹, and where such bonds swing, as in a molecular ion, this method can overstate four-phonon scattering. Hydrogen's zero-point motion is large, and its effect on the force constants is left out. In our test, r²SCAN gave LiH 1.5 times its measured conductivity, and NaH 3 times a pressed pellet's.", "A separate calculation of its harmonic spectrum, by frozen waves, found no imaginary mode at its own wavevectors."]}, "run_times": {"this_property": ["Drawing of randomly displaced supercells: 3 s on 4 vCPUs (AMD EPYC).", "r²SCAN single point, 78 runs: from 7 s (39 atoms, 2×2×2 k-mesh) to 15 s (65 atoms, 6 k-points) on 4 vCPUs (AMD EPYC), summing to 14 min.", "r²SCAN single point, 34 runs (65 atoms): from 6 s to 11 s (both of those: 2×2×2 k-mesh) on 16 vCPUs (AMD EPYC), summing to 4.5 min.", "r²SCAN DFPT permittivity and Born charges with their ground state (13 atoms, 112 k-points, further k-points of its own for the field's response): 8 s on 16 vCPUs (AMD EPYC).", "phono3py and FourPhonon, phonon Boltzmann transport with three-phonon scattering and randomly sampled four-phonon processes, after a fit of force constants to given forces (13 atoms, 825 three-phonon q-points): 3.5 min on 16 vCPUs (AMD EPYC).", "Together these used 3.1 vCPU-hours."]}}